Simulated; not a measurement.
{"formula": "PbZr(BO3)2", "space_group": "R-3c", "property": "Bader charges", "method": {"name": "r²SCAN, with Bader's analysis of the density", "program": "our DFT code", "known_error": "In our tests on over 100 crystals, our DFT code's and VASP's mean charges of an element differed by 0.01 e in the median, and by about 0.3 e at most, in perchlorates, where our DFT code's match a calculation with all the electrons."}, "notes": ["A Bader charge is not an oxidation state: in a salt it's usually smaller, and in an alloy it also counts how the atoms share the space.", "Our own script averages the atoms' charges, and gives any maximum of the density on a bond between two like atoms of a non-metal or metalloid to those atoms.", "The values leave out spin–orbit coupling.", "The remaining notes are on the crystal's structure and ground state.", "The gap in r²SCAN is typically 20 to 30% too narrow, by our tests.", "With spin–orbit coupling a gap in r²SCAN is usually too narrow, so it needn't be nearer the real one than the gap without."], "structure": {"cell": {"a": 5.066, "c": 33.637}, "sites": [["Pb", "6a", 0, 0, 0.25], ["Zr", "6b", 0, 0, 0], ["B", "12c", 0, 0, 0.1303], ["O", "36f", 0.0375, 0.4296, 0.2965]], "relaxed_in": "r²SCAN", "starting_structure": "a calculated one from the Open Quantum Materials Database"}, "values": {"mean_charges_e": {"Pb": 1.52, "Zr": 2.77, "B": 2.42, "O": -1.52}, "mean_basin_volumes_Å3": {"Pb": 21.6, "Zr": 10.0, "B": 1.6, "O": 15.0}}, "ground_state": {"method": "r²SCAN", "program": "our DFT code", "energy_above_hull_meV_per_atom": 10, "magnetic_order": "none"}, "run_times": {"this_property": ["Our DFT code, r²SCAN single point with Bader charges (20 atoms, 200 k-points): 26 s on 4 vCPUs (AMD EPYC)."]}}